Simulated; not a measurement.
{"formula": "Y2MoO6", "space_group": "I4_1/acd", "property": "vacancy", "of": {"defect": "Y vacancy", "charge": 0}, "method": {"name": "r²SCAN supercell, relaxed in a fixed cell", "program": "dft", "known_error": "In 25 pure metals the vacancy's energy was 0.3 eV from the measured one on average and up to 1.1 eV off, and five vacancies other than O's in compounds with a gap were 0.2 to 1.1 eV too low; no alloy or metallic compound was checked, and of magnetic compounds only two oxides, whose O vacancies were 0.3 and 0.9 eV too high."}, "notes": ["It is in a supercell of 144 atoms that repeats every 10.9 Å.", "In the compound the chemical potential of Y is at most its element's, and wherever it is lower, the vacancy costs less by as much.", "Only the neutral defect was calculated, though in a crystal with a gap a charged one may cost less.", "The remaining notes are on the crystal's structure and ground state.", "The gap in r²SCAN is typically 20 to 30% too narrow, by our tests."], "caution": "The crystal's structure or ground state is in some doubt; see the notes after the results.", "structure": {"origin_choice": 2, "cell": {"a": 5.474, "c": 30.93}, "sites": [["Y", "16d", 0, 0.25, 0.0366], ["Mo", "8a", 0, 0.25, 0.375], ["O", "16e", 0.2424, 0, 0.25], ["O", "32g", 0.1738, 0.0716, 0.8377]], "relaxed_in": "r²SCAN", "starting_structure": "a guess, made by putting other elements into another crystal's structure, and relaxing or resizing it with learned potentials"}, "values": {"formation_energy_with_its_atom_put_in_its_element_eV": 13.36, "the_same_with_no_atom_moved_eV": 15.42, "element_as": "hcp Y (space group P6_3/mmc, ferromagnetic in r²SCAN, unlike the real metal; the moments lower that metal by about 40 meV per Y atom)", "change_of_net_moment_muB": 1.0}, "ground_state": {"method": "r²SCAN", "program": "dft", "energy_above_hull_meV_per_atom": 18, "magnetic_order": "none"}, "notes_on_the_results": {"notes": ["Relaxing moves the nearest atoms: 8 O by between 0.76 Å inwards and 0.24 Å outwards. That counts only the distance from the site, and the whole move is up to 1.24 Å. The distances that shorten by 0.4 Å or more, to under 3.6 Å, are 1 O–O from 2.74 to 1.33 Å, 2 O–Y from 4.43 to 3.51 Å, 1 O–O from 3.56 to 2.95 Å, 1 O–O from 3.81 to 3.10 Å, 1 O–O from 3.56 to 3.13 Å and 1 O–O from 3.81 to 3.26 Å.", "The crystal's gap in r²SCAN is 2.72 eV, and the vacancy leaves 1.0 electrons in it, about 0.3 eV above the valence band, and 1.0 empty states in it, about 1.4 eV above the valence band. Further filled levels lie up to about 0.2 eV above the valence band.", "A learned potential (PET-OMat) finds the crystal itself ready to distort, which may be its own error, so DFT started from the undistorted crystal. There was no general search for other minima, and one may be lower. Eight further starting structures for DFT had a new bond between two of the vacancy's anions, or one anion moved into the empty site. One of the first kind gave the lowest form. Also relaxed: the same site from a starting structure with bonded anions, 0.19 eV higher (its largest move is O's 1.37 Å, its shortest new contact is O–O at 1.33 Å and its highest filled level lies about 0.3 eV above the valence band); the same site from the undistorted crystal, 1.02 eV higher (its largest move is O's 0.22 Å); the same site from a starting structure with bonded anions, 1.45 eV higher (its largest move is O's 1.19 Å, its shortest new contact is O–O at 1.44 Å and its highest filled level lies about 0.5 eV above the valence band); the same site from a starting structure with bonded anions, 1.68 eV higher; the same site from a starting structure with an anion in the empty site, 1.73 eV higher; the same site from a starting structure with an anion in the empty site, 2.05 eV higher.", "The remaining notes are on the crystal's structure and ground state.", "The crystal lies 18 meV per atom above another structure of this formula, a measured one (COD 1533443) in space group C2/c."]}, "run_times": {"this_property": ["Choice of a supercell: 1 s on 16 vCPUs (Intel Xeon).", "The learned potential PET-OMat, relaxations of a supercell with a vacancy (143 atoms, 1 defect position): 5.1 min on 16 vCPUs (AMD EPYC).", "r²SCAN relaxation in a fixed cell, 19 runs (4 k-points): from 31 s (144 atoms, 6 steps) to 6.9 min (143 atoms, spin-polarised, 12 steps) on 16 vCPUs, summing to 77 min.", "r²SCAN single point, 20 runs (143 atoms, spin-polarised): from 38 s to 2.8 min (both of those: 4 k-points) on 16 vCPUs, summing to 35 min.", "r²SCAN single point, 2 runs (36 atoms): 52 s (16 k-points) and 84 s (48 k-points) on 4 vCPUs (Intel Xeon).", "Together these used 31 vCPU-hours.", "Its runs, timed or not, include those on the perfect crystal, but not any shared ones behind its element's energy."]}}